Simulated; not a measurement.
{"formula": "Cs2AcBiS4", "space_group": "P2/m", "property": "electric field gradients and quadrupole couplings", "method": {"name": "r²SCAN+rVV10", "program": "dft", "known_error": "In our tests on 74 crystals, 83 quadrupole couplings of various elements lay typically 10% from the measured ones, and within 25% four times in five, though small ones can be far off."}, "notes": ["The gradients are for atoms at rest. Vzz is the tensor's principal value of largest size. A coupling is the size of eQVzz/h, for the isotope's tabulated quadrupole moment Q (Stone, IAEA, INDC(NDS)-0833, 2021, and for Bi arXiv:2503.19488). A site's number counts its element's sites in the structure's order. The gradients are calculated with harder PAW data than usual, which can change the gradients at elements other than Bi by about a tenth.", "Spin–orbit coupling is left out, which can move the gradients at and beside Bi. In our tests it moved some heavy elements' by next to nothing, and Bi's in Bi₂Se₃ by over half.", "The remaining notes are on the crystal's structure and ground state.", "Without spin–orbit coupling, the gap in r²SCAN+rVV10 of a compound of Pb, Bi or Po can be far wider than the real one, as it is in PbTe and Bi₂Te₃.", "With spin–orbit coupling a gap in r²SCAN+rVV10 is usually too narrow, so it needn't be nearer the real one than the gap without."], "caution": "Some of these results are doubtful; see the notes after them.", "structure": {"cell": {"a": 7.442, "b": 4.314, "c": 8.434, "beta": 107.17}, "sites": [["Cs", "1a", 0, 0, 0], ["Cs", "1e", 0.5, 0.5, 0], ["Bi", "1f", 0, 0.5, 0.5], ["Ac", "1g", 0.5, 0, 0.5], ["S", "2m", 0.2208, 0, 0.6919], ["S", "2n", 0.2575, 0.5, 0.3049]], "relaxed_in": "r²SCAN+rVV10", "starting_structure": "a calculated one from the Alexandria database"}, "values": {"sites": {"Cs1": {"Vzz_1e21_V_per_m2": -15.6, "asymmetry": 0.18, "isotope": "133Cs", "quadrupole_coupling_size_MHz": 1.29, "highest_NQR_line_MHz": 0.276}, "Cs2": {"Vzz_1e21_V_per_m2": -11.4, "asymmetry": 0.14, "isotope": "133Cs", "quadrupole_coupling_size_MHz": 0.946, "highest_NQR_line_MHz": 0.202}, "Bi": {"Vzz_1e21_V_per_m2": -2.81, "asymmetry": 0.99, "isotope": "209Bi", "quadrupole_coupling_size_MHz": 28.6, "highest_NQR_line_MHz": 4.37}, "Ac": {"Vzz_1e21_V_per_m2": 17.7, "asymmetry": 0.37}, "S1": {"Vzz_1e21_V_per_m2": -7.43, "asymmetry": 0.43, "isotope": "33S", "quadrupole_coupling_size_MHz": 12.5, "highest_NQR_line_MHz": 6.43}, "S2": {"Vzz_1e21_V_per_m2": 7.06, "asymmetry": 0.11, "isotope": "33S", "quadrupole_coupling_size_MHz": 11.8, "highest_NQR_line_MHz": 5.93}}}, "ground_state": {"method": "r²SCAN+rVV10", "program": "dft", "energy_above_hull_meV_per_atom": 8, "magnetic_order": "none"}, "notes_on_the_results": {"notes": ["By Löwdin's projections, Bi's p orbital along the axis of Vzz holds 0.70 electrons, and the two across it 0.69 each on average. These counts move charge from anions to cations, so they compare only between sites with like neighbours, and to about 0.03 electron. In our tests an imbalance of under 0.2 electron followed the gradient poorly.", "Where the asymmetry is near 1, Vzz's sign and axis say little."]}, "run_times": {"this_property": ["r²SCAN+rVV10 single point with electric field gradients (8 atoms, 144 k-points, 800 eV cutoff): 86 s on 4 vCPUs (Intel Xeon).", "r²SCAN+rVV10 single point (8 atoms, 144 k-points): 43 s on 4 vCPUs (Intel Xeon).", "Together these used 8.6 vCPU-minutes."]}}